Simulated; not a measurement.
{"formula": "Cs3Bi2Br9", "space_group": "P-3m1", "property": "relaxed structure and ground state", "method": {"name": "B3LYP", "program": "dft", "in_general": "The crystal is relaxed with density functional theory in a plane-wave PAW code, using B3LYP, a hybrid functional that was fitted to molecules, with a fifth of exact exchange, with spin. DFT starts from a learned potential's guess (PET-MAD or PET-OMat) where that lies near the starting structure, and from the starting structure too where the guess goes far. A few collinear magnetic orders are tried wherever a moment survives, and the relaxation keeps the starting symmetry unless such an order lowers it. All this is at 0 K, for perfectly ordered crystals, without zero-point energy, spin–orbit coupling, a Hubbard U or long-range dispersion forces. Here r²SCAN relaxes each crystal first and searches its magnetic orders. B3LYP then relaxes it again on a coarser k-mesh, and its energy is corrected to the usual mesh by the change that r²SCAN shows between the two. In HSE06, where we tested it, that leaves an error of about 2 meV per atom in an insulator, and up to 20 in a metal. Where both functionals give a crystal no moments and a gap of over 0.15 eV, and r²SCAN shows that the coarser mesh displaces its structure, that is corrected in the same way.", "caveats": ["Spin–orbit coupling, which is left out, may narrow this gap. In our tests on 266 insulators with bismuth, pooled over methods from PBE and r²SCAN to hybrids and G₀W₀, it took 0.45 eV off the gap in the median, and up to 1.7."]}, "values": {"volume_Å3_per_atom": 44.37, "density_g_per_cm3": 4.11, "formation_energy_eV_per_atom": -1.385, "band_gap_eV": 3.79, "least_direct_gap_eV": 3.79, "magnetic_order": "none"}, "structure": {"cell": {"a": 8.357, "c": 10.272}, "sites": [["Cs", "1a", 0, 0, 0], ["Cs", "2d", "1/3", "2/3", 0.3372], ["Bi", "2d", "1/3", "2/3", 0.8159], ["Br", "3e", 0.5, 0, 0], ["Br", "6i", 0.1735, 0.8265, 0.6692]], "relaxed_in": "B3LYP", "starting_structure": "a measured one from the Crystallography Open Database", "before_relaxation": {"space_group": "P-3m1", "cell": {"a": 7.972, "c": 9.867}, "sites": [["Cs", "1a", 0, 0, 0], ["Cs", "2d", "1/3", "2/3", 0.3331], ["Bi", "2d", "1/3", "2/3", 0.8082], ["Br", "3e", 0.5, 0, 0], ["Br", "6i", 0.1676, 0.8324, 0.6606]]}}, "measured": ["Measured at an unlisted temperature: a = 7.972 Å and c = 9.867 Å (Lazarini, Acta Crystallographica B 33, 2961, 1977; COD 2106376). The relaxed volume is 14.4% larger. In the measured cell, the relaxed fractional coordinates put every atom within 0.12 Å of its measured place."], "notes_on_the_results": {"notes": ["Relaxed Cs₃Bi₂Br₉: space group P-3m1, 14 atoms in the primitive cell, 44.37 Å³ per atom, 4.11 g/cm³", "Neighbours: Cs1 has 12 Br (6 at 4.18 and 6 at 4.22 Å) [CsBr₁₂ cuboctahedron]. Cs2 has 12 Br (3 at 4.12, 6 at 4.18 and 3 at 4.22 Å) [CsBr₁₂ cuboctahedron]. Bi has 6 Br (3 at 2.76 and 3 at 3.07 Å). Br1 has 2 Bi at 3.07 Å (180° apart) and 4 Cs (2 at 4.18 and 2 at 4.22 Å). Br2 has 1 Bi at 2.76 Å and 4 Cs (1 at 4.12, 2 at 4.18 and 1 at 4.22 Å).", "Formation energy: −1.385 eV per atom, from bcc Cs (space group Im-3m), rhombohedral Bi (space group R-3m) and solid Br₂ (space group Cmce).", "Magnetism: no moments.", "r²SCAN had relaxed the crystal to 39.74 Å³ per atom.", "Band gap (B3LYP): 3.79 eV, direct, at Γ. Spin–orbit coupling, which is left out, may narrow this gap. In our tests on 266 insulators with bismuth, pooled over methods from PBE and r²SCAN to hybrids and G₀W₀, it took 0.45 eV off the gap in the median, and up to 1.7. On this structure r²SCAN's gap is 3.04 eV, and direct."]}, "run_times": {"this_calculation": ["r²SCAN single point, 3 runs (14 atoms): from 6 s (18 k-points) to 11 s (100 k-points) on 4 vCPUs (AMD EPYC), summing to 27 s.", "r²SCAN relaxation (14 atoms, 18 k-points, 6 steps): 12 s on 4 vCPUs (AMD EPYC).", "r²SCAN relaxation (14 atoms, 100 k-points, 2 steps): 10 s on 16 vCPUs (Intel Xeon).", "B3LYP relaxation (14 atoms, 18 k-points, 7 steps): 2.1 min on 16 vCPUs (AMD EPYC).", "r²SCAN single point with band energies (14 atoms, 18 k-points, bands at 35 k-points): 6 s on 16 vCPUs (AMD EPYC).", "r²SCAN single point with band energies (14 atoms, 18 k-points, bands at 4 k-points): 7 s on 4 vCPUs (AMD EPYC).", "B3LYP single point (14 atoms, 18 k-points): 24 s on 16 vCPUs (AMD EPYC).", "Together these used 47 vCPU-minutes."]}}